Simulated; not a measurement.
{"formula": "HfTaC", "space_group": "Pnma", "property": "optical response and colour of a metal", "method": {"name": "r²SCAN", "program": "dft", "known_error": "In our tests on 21 metals, its reflectance near 633 nm missed the measured one by 4 percentage points in the median, but by 19 to 28 in copper, TiN and AuAl₂, and in an earlier test by 38 in VN."}, "notes": ["The spectrum is that of independent particles, without local fields or spin–orbit coupling. The free electrons' damping isn't calculated, but taken as 0.1 eV. The transitions between bands are smeared by 0.1 eV, and their lifetimes, which would smooth peaks and dips, are left out.", "A reflectance is a flat surface's at normal incidence, and the colour is that of its mirror reflection in daylight. They and ε are means over polarisations. The film is free-standing and has that mean ε, and the sunlight is AM1.5G. The sphere is far smaller than the wavelength, and a value for a range is a mean over photon energy.", "The lowest plasmon is taken as the first energy at which ε₁ rises through zero with an ε₂ under 2, or under 5 if that zero is sharp. The strongest peak of energy loss can lie far higher. Over 8 eV ε₁ often grazes zero, so the plasmon can be many eV wide, and another zero could have counted. Its energy hasn't been tested against measurement."], "values": {"unscreened_plasma_energy_of_free_electrons_eV": 3.85, "least_unscreened_plasma_energy_over_polarisations_eV": 2.91, "polarisation_of_plasmon_and_onset": "along b", "lowest_plasmon_eV": 21.36, "interband_onset_eV": null, "reflectance_percent": {"450 nm": 43, "550 nm": 47, "633 nm": 48, "650 nm": 48}, "permittivity_at_633_nm": {"ε1": 5.5, "ε2": 18}, "interband_ε2": {"0.5 eV": 24, "0.75 eV": 27, "1 eV": 22, "1.25 eV": 22, "1.5 eV": 20, "2 eV": 18, "3 eV": 13, "5 eV": 10}, "colour_CIELAB": {"L*": 74, "a*": -1, "b*": 4, "C*": 4}, "sunlight_absorbed_by_an_opaque_piece_percent": 49, "daylight_through_a_10_nm_film_percent": 27, "width_of_hyperbolic_range_eV": 0.0, "absorption_of_a_small_sphere_in_water_um2_per_um3": {"400 to 700 nm": 14, "700 to 1350 nm": 5.9}, "mean_interband_ε2_from_800_to_2500_nm": 23}, "structure": {"cell": {"a": 10.93, "b": 3.221, "c": 5.088}, "sites": [["Hf", "4c", 0.2144, 0.25, 0.2137], ["Ta", "4c", 0.0322, 0.25, 0.7496], ["C", "4c", 0.3805, 0.25, 0.4752]], "relaxed_in": "r²SCAN", "starting_structure": "a calculated one from the Alexandria database"}, "ground_state": {"method": "r²SCAN", "program": "dft", "energy_above_hull_meV_per_atom": 74, "magnetic_order": "none"}, "notes_on_the_results": {"notes": ["The free electrons' plasma energy is 3.85 eV (2.9 along a, 5.1 along b and 3.1 along c). The plasmon is given for light polarised along b, where the crystal conducts best. That polarisation's ε₁ first rises through zero at 1.12 eV, but with an ε₂ of 20 that is too damped to count as a plasmon. The lowest zero that is sharp, or has little loss, is the plasmon at 21.36 eV.", "For light polarised along b, the ε₂ of the transitions between bands is already over 1 at 0.3 eV, the lowest energy that is looked at, so no onset is given. A clear window, in which it stays under 1 just above the plasmon, is looked for only where the plasmon lies under 5 eV.", "At 633 nm, depending on the polarisation, it reflects 50% along a, 44% along b and 49% along c, a contrast of 6 points.", "The absorption of a small sphere of it in water has no strong, clear peak between 0.5 and 5 eV, but rises to 44 μm² per μm³ by 5 eV. The sphere's plasmon needs ε₁ near −3.5 and a small ε₂.", "From 6.26 eV to 8 eV, the highest that is looked at, ε₁ is negative for one polarisation and positive for another, and that is the widest of several such stretches. But to count as hyperbolic it has to be larger in size than ε₂ in both, and no such range is 0.05 eV wide. Within that stretch it comes nearest at 6.44 eV, where ε is −0.37 + 8.6i along a, −0.76 + 7.6i along b and 0.87 + 6.8i along c."]}, "run_times": {"this_property": ["r²SCAN single point with independent-particle optics (12 atoms, 324 k-points, 95 empty bands): 49 min on 4 vCPUs (AMD EPYC)."]}}